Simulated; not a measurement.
{"film": "amorphous In–Ga–Zn oxide (In:Ga:Zn = 1:3:2)", "defect": "one added H", "method": "Plane-wave PAW DFT in VASP 6.6.1, with the potentials In_d, Ga_d_GW, Zn, O and H, at 450 eV, in a periodic amorphous cell of about 72 metal atoms, made self-consistent at the one k-point (¼, ¼, ¼). Each run begins with a rough one in PBEsol, which in a charged cell gives a BRMIX warning, as it starts from neutral atoms. Every run is a single point at a structure that r²SCAN relaxed in our DFT code, in a cell that a learned potential had quenched. A defect's structure is a minimum from a search about one site. It needn't be the lowest there, nor its charge the stable one. The cell has one defect for about 100 O, and a uniform background cancels any charge. Its O are matched to the perfect film's by the least movement, which also names any vacant site, and a distance from the defect is from the nearest of that site and its H. r²SCAN and LAK are meta-GGAs, and HSE06 is a screened hybrid. A shift is a core electron's binding energy, as XPS sees it, less its element's mean in the perfect cell. An initial-state shift has no hole, and is that of the depth of r²SCAN's 1s level, for the metals too. A shift with the hole comes from the cost in total energy of taking an electron from one atom's O 1s, In 3d, Ga 2p or Zn 2p shell and out of the cell, while the valence electrons relax, without spin, and the atoms and the other core electrons are held. That cost less the 1s level's depth is set against its mean over eight O, or two atoms of that metal, drawn at random from the perfect cell, and the difference is added to the initial-state shift. A defect's cell is aligned with the perfect one on the levels of the half of the atoms that lie furthest from the defect. The atoms described are any hydroxyl's O, the nearest metal to any H on metal and, where electrons are trapped, the nearby metal or pair of metals whose spheres gain most s electrons in r²SCAN. Beside an H, those must also match the metals that hold the electrons in our DFT code. If that leaves no O or no metal, the most changed one is added, which is that within 4 Å whose 1s level the defect moves most, up or down. In, Ga and Zn count as bonded to O within 2.65, 2.35 and 2.5 Å, and to H within 2.45, 2.2 and 2.25, and H to O within 1.3.", "film's_making": "The film is modelled by 8 cubic, periodic and stoichiometric cells of 168 atoms, with no surface and no hydrogen of their own. A learned potential cooled each from a melt, at 10 K/ps from 1,900 to 700 K, at no pressure. r²SCAN relaxed the cells to zero pressure, though a cube keeps a shear stress of about 1 GPa, and aged them: it put a vacancy (neutral, and +2) or a proton at each O, or a hydride beside each metal atom, relaxed, undid that and relaxed again, and kept any form that was over 0.04 eV lower with no O–O or metal–metal bond. A wider search can still find lower ones. A sputtered or ALD film isn't made so, and its structure may differ.", "known_errors": "An initial-state shift can have the wrong sign beside a defect: in our first 450 or so defects, r²SCAN's hole added 0.4 to 1.0 eV at a hydroxyl, and took 0.3 to 1.0 eV from a metal with trapped electrons, 0.2 ± 0.1 from a hydride's metal and 0.1 ± 0.2 from an O beside a vacancy. Beside a charged defect that was alone, with no free carriers, the shifts would be roughly 0.2 eV higher for each positive charge and lower for each negative one, which can be 100% of them, and that isn't added. The few drawn atoms leave the zero of the shifts with a hole unsure by about 0.04 eV, or 8% of a shift of 0.5 eV. In five defects' cells, a cutoff of 600 eV or four k-points moved r²SCAN's shifts by at most 0.01 eV, or 2% of their mean size. Between gases, such shifts were within about 5% of those of PySCF with all electrons, though each metal had only two or three gases. No larger cell was tried, and no second code has repeated a film.", "lab_check": "Against hydroxyls' measured O 1s shifts in eight crystalline hydroxides and oxyhydroxides, r²SCAN's were 14% (0.16 eV) off on average, mostly too small, which passes our bar of 25%. LAK's and HSE06's were 12% off. In amorphous InGaZnO₄, ZnGa₂O₄ and ZnAl₂O₄, seven separations of O 1s from a metal's line, less the same in that metal's own oxide, were 92% (0.23 eV) off in r²SCAN, which misses that bar, though the sources themselves scatter by 0.1 to 0.3 eV. The shifts of metal–metal bonds in GaSe and InSe had the right sign and were 33% too small, but are too few for a test. No shift at a vacancy or a hydride was checked.", "series": "XPS shifts: added H atoms in amorphous In–Ga–Zn oxide (In:Ga:Zn = 1:3:2)", "cell": {"name": "cell 5, site 78", "atoms_with_no_defect": "In12 Ga36 Zn24 O96", "side_Å": 12.89, "film's_density_g/cm³": 5.48}, "charge": "−1", "hydrogen_is": "H on metal", "atoms_within_4_Å_of_the_defect_or_described_below,_by_their_numbers_in_this_cell,_xyz_in_Å": "H 168: 0.00 0.00 0.00; Ga 28: 1.25 -0.14 -0.90; O 149: -0.95 -1.98 0.79; O 158: 0.04 0.79 -2.30; O 89: 2.45 0.19 0.72; Zn 70: -1.02 2.10 -1.19; O 130: 0.55 2.54 1.26; O 77: -2.01 2.07 0.49; O 140: -0.80 0.29 2.82; Ga 36: -1.00 1.94 2.06; Ga 32: -1.80 -1.08 2.18; Ga 16: -2.02 -2.20 -0.66; O 78: 2.03 -1.69 -1.54; Ga 12: 2.27 1.90 1.39; Zn 59: -1.77 0.12 -2.84; O 97: 2.55 0.73 -2.05; O 93: -2.94 -0.86 -1.58; Ga 40: 2.68 -1.04 2.05; Zn 52: 0.45 -3.25 1.32; O 137: -0.97 -2.78 -2.09; O 162: -3.38 -0.38 1.33; O 148: 2.37 -2.79 1.43; Ga 41: -3.67 1.29 0.66; Zn 61: 0.91 -2.97 -2.48; Ga 23: 1.31 1.63 -3.40", "about_this_form": ["This form came from a search for H on metal, which usually isn't the lowest at this charge: in r²SCAN a hydroxyl beside a metal–metal bond is often lower."], "atoms": [{"line": "O 1s of atom 158", "is": "the most changed O within 4 Å", "neighbours_(and_how_many_O_each_metal_has)": "Ga at 1.88 Å (5 O), Zn at 2.01 Å (4 O), Zn at 2.02 Å (4 O), Ga at 2.07 Å (4 O)", "from_the_defect_Å": 2.43, "in_the_perfect_film": "Ga at 1.87 Å (4 O), Zn at 2.03 Å (4 O), Ga at 2.08 Å (5 O), Zn at 2.11 Å (4 O)", "moved_from_there_Å": 0.39, "initial-state_shift_in_r²SCAN_eV": -0.06, "of_which_the_change_from_the_perfect_film_eV": -1.0, "shift_with_the_hole_eV": {"r²SCAN": -0.12, "LAK": -0.14, "HSE06": -0.12}}, {"line": "Ga 2p of atom 28", "is": "the nearest metal to an H on metal", "neighbours": "O at 1.85, 1.95, 2.05 and 2.07 Å; H at 1.55 Å; nearest metal Ga at 3.06 Å", "from_the_defect_Å": 1.55, "in_the_perfect_film": "O at 1.79, 1.86, 1.87 and 1.91 Å; nearest metal Ga at 2.97 Å", "moved_from_there_Å": 0.15, "initial-state_shift_in_r²SCAN_eV": -0.18, "of_which_the_change_from_the_perfect_film_eV": -0.76, "shift_with_the_hole_eV": {"r²SCAN": -0.35, "LAK": -0.32, "HSE06": -0.39}}], "other_atoms_within_4_Å": {"columns": "the atom (and its neighbours), its distance from the defect in Å, its initial-state shift in r²SCAN, and the change in that from the perfect film, in eV", "rows": ["O 149 (Ga2Zn) 2.33 -0.22 -0.44", "O 89 (Ga3) 2.56 0.18 -0.85", "Zn 70 (4 O) 2.62 0.29 -0.04", "O 130 (InGa2) 2.89 -0.14 -0.10", "O 77 (Ga2Zn) 2.93 0.07 -0.01", "O 140 (Ga2) 2.95 -0.81 -0.01", "Ga 36 (4 O) 3.00 -0.23 0.02", "Ga 32 (4 O) 3.02 -0.41 -0.16", "Ga 16 (4 O) 3.06 -0.10 -0.09", "O 78 (InGaZn2) 3.06 -0.41 -0.20", "Ga 12 (4 O) 3.27 -0.30 -0.23", "Zn 59 (4 O) 3.35 0.10 -0.24", "O 97 (In2Ga2) 3.36 0.02 -0.38", "O 93 (Ga2Zn) 3.44 0.18 -0.02", "Ga 40 (4 O) 3.53 0.12 -0.23", "Zn 52 (4 O) 3.53 -0.18 -0.18", "O 137 (Ga2Zn) 3.61 0.19 -0.05", "O 162 (Ga2Zn) 3.65 -0.47 0.04", "O 148 (GaZn3) 3.93 0.49 -0.09", "Ga 41 (4 O) 3.94 -0.10 0.05", "Zn 61 (4 O) 3.98 -0.30 -0.07", "Ga 23 (5 O) 3.99 -0.31 -0.49"]}, "initial-state_shifts_in_r²SCAN_of_the_cell's_96_O": {"mean_change_from_the_perfect_film_of_the_12_within_4_Å_eV": -0.26, "greatest_eV": {"here": 0.73, "at_the_same_sites_in_the_perfect_film": 1.03}, "number_over_+0.8_eV": {"here": 0, "at_the_same_sites_in_the_perfect_film": 2}}, "rough_addition_to_the_shifts_beside_the_defect_if_it_were_alone,_with_no_background_or_free_carriers,_as_a_point_charge_in_the_film's_calculated_static_permittivity_eV": -0.23, "mean_seconds_for_one_hole_on_16_vCPUs,_with_the_last_two_starting_from_r²SCAN's_orbitals": {"the start in PBEsol": 236, "r²SCAN": 395, "LAK": 390, "HSE06": 2583}, "run_times": ["r²SCAN ground state, with core levels and field gradients, in VASP, 2 runs (168 to 169 atoms): 362 to 504 s each on 16 vCPUs (AMD EPYC, Intel Xeon).", "single points with a core hole in r²SCAN, then LAK, then HSE06, in VASP, 2 runs (169 atoms): 3,326 to 3,887 s each on 16 vCPUs (AMD EPYC).", "LAK ground state, with core levels and field gradients, in VASP (169 atoms): 1,344 s on 16 vCPUs (AMD EPYC).", "HSE06 ground state, with core levels and field gradients, in VASP (169 atoms): 2,161 s on 16 vCPUs (Intel Xeon)."]}